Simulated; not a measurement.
{"formula": "Rb2CdPu3O12", "space_group": "P1", "property": "effective masses", "method": {"name": "r²SCAN without spin–orbit coupling or phonons, as the bare bands' conductivity masses, averaged over each edge's carriers at 300 K", "program": "The DFT code and BoltzTraP2 26.3.1"}, "notes": ["A carrier's mass is the harmonic mean over directions.", "The distance to the next band is the least at one k-point, among the states within 0.1 eV of the edge.", "A density-of-states mass is that of one band with both spins which would hold as many carriers.", "The moments are held in their order, which a real crystal may have lost at 300 K. Another order, even of nearly the same energy, can halve or double a heavy mass.", "Values are capped at 50 mₑ. A heavier mass is only rough, and the interpolation's noise can make it far too light.", "In reality an actinide's 5f bands are much changed by spin–orbit coupling and by correlation, which are left out, so the figures for any edge that is made of them are only a rough guide.", "Coordinates of k are in the reciprocal axes of the conventional cell.", "The remaining notes are on the crystal's structure and ground state.", "A partly filled 5f shell has several states in r²SCAN, and a calculation can end in one that is up to 0.1 eV per atom above the lowest, with another gap and another ranking of the magnetic orders. An order of the 5f electrons can distort a crystal far more here than it really does: in our tests it strained a cubic one by 3.5%.", "r²SCAN puts the filled 5f levels of plutonium too high and the empty ones too low, so the real gap may be much wider than r²SCAN's, as it was by 1.5 to 2 eV in our tests of three dioxides.", "With spin–orbit coupling a gap in r²SCAN is usually too narrow, so it needn't be nearer the real one than the gap without.", "r²SCAN can choose the wrong magnetic order, or give one to a crystal that really has none."], "caution": "Some of these results are doubtful; see the notes after them.", "values": {"electron_mass_mₑ": 5.2, "electron_masses_by_direction_mₑ": {"at 14° from [1−10]": 2.1, "at 15° from [10−1]": 9.1, "along [111]": "over 50"}, "electron_density_of_states_mass_mₑ": 5.3, "effective_density_of_conduction_states_at_300_K_per_cm3": 3e+20, "conduction_bottom_at": "zone-boundary point k = (0.5, 0.5, 0.5)", "distance_to_the_next_conduction_band_of_its_spin_eV": 0.16, "distance_to_the_conduction_bottom_of_the_other_spin_eV": 0.08, "hole_mass_mₑ": 22, "hole_masses_by_direction_mₑ": {"at 16° from the normal to the bc plane": 11, "along [01−1]": 31, "at 5° from [111]": "over 50"}, "hole_density_of_states_mass_mₑ": 8.9, "effective_density_of_valence_states_at_300_K_per_cm3": 6.7e+20, "valence_top_at": "zone-boundary point k = (0.5, 0, 0)", "distance_to_the_next_valence_band_of_its_spin_eV": 0.58, "distance_to_the_valence_top_of_the_other_spin_eV": 0.74}, "structure": {"cell": {"a": 7.56, "b": 7.582, "c": 7.596, "alpha": 63.69, "beta": 63.37, "gamma": 63.35}, "sites": [["Rb", "1a", 0, 0, 0], ["Rb", "1a", 0.278, 0.2168, 0.2555], ["Cd", "1a", 0.7433, 0.5812, 0.5821], ["Pu", "1a", 0.2483, 0.579, 0.5786], ["Pu", "1a", 0.7492, 0.5773, 0.0791], ["Pu", "1a", 0.7501, 0.079, 0.5772], ["O", "1a", 0.0396, 0.5028, 0.9183], ["O", "1a", 0.0665, 0.887, 0.502], ["O", "1a", 0.0946, 0.5122, 0.4988], ["O", "1a", 0.399, 0.6476, 0.6585], ["O", "1a", 0.4357, 0.2751, 0.6454], ["O", "1a", 0.4613, 0.649, 0.2421], ["O", "1a", 0.6754, 0.9226, 0.5042], ["O", "1a", 0.6865, 0.4938, 0.9231], ["O", "1a", 0.6942, 0.9008, 0.8694], ["O", "1a", 0.8174, 0.6537, 0.2376], ["O", "1a", 0.8216, 0.253, 0.2821], ["O", "1a", 0.8323, 0.2371, 0.6424]], "relaxed_in": "r²SCAN", "starting_structure": "a calculated one from the Alexandria database"}, "ground_state": {"method": "r²SCAN", "program": "dft", "energy_above_hull_meV_per_atom": 46, "magnetic_order": "ferrimagnetic"}, "notes_on_the_results": {"notes": ["Electrons, whose edge lies at the zone-boundary point k = (0.5, 0.5, 0.5): 2.15 mₑ at 14° from [1−10], 9.10 at 15° from [10−1] and 310 along [111], with a harmonic mean of 5.19. Their density-of-states mass, that of one band with both spins which would hold as many carriers as all their valleys do, is 5.27 mₑ. At the edge's own wavevector, the next band of its spin lies 0.22 eV higher. Among the states within 0.1 eV of the edge, that vertical distance falls to about 0.16 eV. The other spin's edge lies about 0.08 eV higher.", "Holes, whose edge lies at the zone-boundary point k = (0.5, 0, 0): 11.2 mₑ at 16° from the normal to the bc plane, 30.7 along [01−1] and 59 at 5° from [111], with a harmonic mean of 21.6. Their density-of-states mass, that of one band with both spins which would hold as many carriers as all their valleys do, is 8.95 mₑ. At the edge's own wavevector, the next band of its spin lies 0.72 eV lower. Among the states within 0.1 eV of the edge, that vertical distance falls to about 0.58 eV. The other spin's edge lies about 0.74 eV lower.", "HSE06 puts the valence top at zone-boundary point k = (0.5, 0.5, 0.5), so the holes' masses may differ from these.", "The gap of these bands, 0.88 eV, is well under HSE06's, 2.40, so their edges may be other states than the real ones, or have other shapes.", "The remaining notes are on the crystal's structure and ground state.", "The crystal's relaxation began in space group R-3m with 18 atoms in the primitive cell, and didn't keep that symmetry.", "The ground state's moments on plutonium are the spins alone, without the orbital moments that spin–orbit coupling brings. The real moments on plutonium, and their order, may be quite different, or they may vanish.", "Against the structure on which the magnetic orders were first compared, the lowest one's relaxation strains the crystal by up to 1.6% and shifts atoms by up to 0.76 Å."], "on_the_method": {"known_error": "We have no test on magnets or on bands as narrow as its electrons' and holes', whose masses depend strongly on the functional, and whose real carriers often hop as small polarons."}}, "run_times": {"this_property": ["r²SCAN single point with band energies, 4 runs (18 atoms, 5×5×5 k-mesh, spin-polarised): from 1.8 min (bands at 92 k-points) to 10 min (bands at 303 k-points) on 16 vCPUs, summing to 22 min.", "BoltzTraP2, band interpolation and Boltzmann transport (18 atoms, 9 bands, 355 irreducible k-points): 5 s on 4 vCPUs (Intel Xeon).", "Together these used 5.8 vCPU-hours."]}}